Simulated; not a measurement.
{"formula": "Ac2Sc2Ge2C", "space_group": "I4/mmm", "property": "band gap", "method": {"name": "HSE06, without phonons or spin–orbit coupling, but for the values that name the coupling", "program": "dft", "known_error": "In our tests HSE06 closed several narrow gaps, of up to 0.3 eV, and an optical one of 0.75 eV. A zero can also be false where the real crystal has a lower symmetry."}, "structure": {"cell": {"a": 4.55, "c": 16.662}, "sites": [["Ac", "4e", 0, 0, 0.1634], ["Sc", "4c", 0, 0.5, 0], ["Ge", "4e", 0, 0, 0.3805], ["C", "2a", 0, 0, 0]], "relaxed_in": "r²SCAN", "starting_structure": "a calculated one from the Alexandria database"}, "values": {"band_gap_eV": 0.0, "band_gap_with_spin_orbit_eV": 0.0}, "ground_state": {"method": "r²SCAN", "program": "dft", "energy_above_hull_meV_per_atom": 0, "band_gap_eV": 0.0, "band_gap_with_spin_orbit_eV": 0.0, "magnetic_order": "none"}, "notes_on_the_results": {"notes": ["The valence and conduction bands overlap, by at least 0.54 eV.", "When HSE06 is made self-consistent with spin–orbit coupling, any gap is still under 0.05 eV."]}, "run_times": {"this_property": ["HSE06 single point with band energies (7 atoms, 147 k-points, bands at 10 k-points): 51 s on 16 vCPUs (Intel Xeon).", "HSE06+SOC single point with band energies (7 atoms, 147 k-points, bands at 2 k-points): 2.8 h on 32 vCPUs (Intel Xeon).", "Together these used 91 vCPU-hours."]}}